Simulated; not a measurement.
{"formula": "YScAs", "space_group": "I4/mmm", "property": "a calculation that gave no result", "of": {"calculation": "magnetocrystalline anisotropy", "settings": {"functional": "r2SCAN", "self-consistent": false}}, "method": {"name": "magnetocrystalline anisotropy, for the crystal as relaxed in r²SCAN", "program": "dft"}, "notes": ["The remaining notes are on the crystal's structure and ground state.", "r²SCAN can give a metal moments that are too large, or that the real one lacks, and can choose the wrong order."], "caution": "The crystal's structure or ground state is in some doubt; see the notes after the results.", "structure": {"cell": {"a": 4.133, "c": 15.734}, "sites": [["Y", "4e", 0, 0, 0.1784], ["Sc", "4c", 0, 0.5, 0], ["As", "4e", 0, 0, 0.3711]], "relaxed_in": "r²SCAN", "starting_structure": "a calculated one from the Alexandria database"}, "ground_state": {"method": "r²SCAN", "program": "dft", "energy_above_hull_meV_per_atom": 47, "magnetic_order": "ferromagnetic"}, "notes_on_the_results": {"notes": ["The anisotropy is not settled, since the spins' response to spin–orbit coupling could not be solved.", "The remaining notes are on the crystal's structure and ground state.", "Another structure of this formula, one from Alexandria in space group P4/nmm, lies 19 meV per atom below the crystal."]}, "run_times": {"this_calculation": ["r²SCAN single point with force-theorem magnetic anisotropy, stopped by an error (6 atoms, 486 k-points, spin-polarised): 39 s on 16 vCPUs (Intel Xeon)."]}}